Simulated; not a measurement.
{"series": "Capture at the levels of v_Ga–F_i in wurtzite GaN", "what_changes": "the charge", "about": "These values are gathered from the members' own records, and the series may have further members that aren't given here. A pair of members is compared in the methods that have both. The methods disagree on it if two put it in opposite orders, each by more than any stated margin, and it's otherwise too close to tell if one is within that margin. Signs are counted likewise. A percentage is null where the mean size is within the margin. Agreement between methods doesn't show that they're right.", "quantities": [{"quantity": "the level above the valence band, in eV", "methods_and_checks": ["DFT, in supercells of 120 to 224 sites, with the screened hybrid HSE06, r²SCAN with 1/ε∞ of exact exchange (DD-r²SCAN), the middle-range hybrid HISS and plain r²SCAN. Each has its own band edges and its own curves, along the line between the two charges' minima. A small v is a vacancy. HSE06's levels passed their lab check, missing 55 measured ones, mostly in Si, Ge and GaN, by 0.13 eV on average (10% of the gap), while HISS's and r²SCAN's failed it. HSE06's differences within a host missed by 0.14 eV, nearly their own mean size, its only three in oxides were about 0.4 eV too shallow, and no gate oxide or silicon nitride was checked."], "members": [{"member": "(+1/0)", "note": "Its own record has further notes. The search for starts, in HSE06 or r²SCAN, met a state well under its own lowest v_Ga–F_i(0), at this charge or another, in which the host had rearranged further or another defect had formed. That state wasn't taken as a start."}, {"member": "(0/-1)", "note": "Its own record has further notes. The search for starts, in HSE06 or r²SCAN, met a state well under its own lowest v_Ga–F_i(0), at this charge or another, in which the host had rearranged further or another defect had formed. That state wasn't taken as a start."}, {"member": "(-1/-2)", "note": "Its own record has further notes.", "HSE06": 1.96, "DD-r²SCAN": 2.27, "HISS": 2.41, "r²SCAN": 1.5}, {"member": "(-2/-3)", "note": "-3 is never the stable charge. Its own record has further notes.", "HSE06": 2.98, "DD-r²SCAN": 2.91, "HISS": 3.28, "r²SCAN": 2.17}]}, {"quantity": "the mean of the two charges' relaxation energies, in eV", "methods_and_checks": ["DFT, in supercells of 120 to 224 sites, with the screened hybrid HSE06, r²SCAN with 1/ε∞ of exact exchange (DD-r²SCAN), the middle-range hybrid HISS and plain r²SCAN. Each has its own band edges and its own curves, along the line between the two charges' minima. A small v is a vacancy. These missed their lab check: 20 in HSE06, mostly in GaN, were too large by 0.17 eV on average (53% of their mean), as an offset and not a factor, though changes within a host were good to 28%."], "members": [{"member": "(+1/0)", "note": "Its own record has further notes. In HSE06, DD-r²SCAN and HISS v_Ga–F_i(0) changes its electronic state on the way to the conduction band, probably as its remaining hole hops to the carrier's atom.", "DD-r²SCAN": 0.62, "HISS": 0.75, "r²SCAN": 0.34}, {"member": "(0/-1)", "note": "Its own record has further notes.", "HSE06": 0.55, "DD-r²SCAN": 0.63, "HISS": 0.74, "r²SCAN": 0.37}, {"member": "(-1/-2)", "note": "Its own record has further notes.", "HSE06": 0.62, "DD-r²SCAN": 0.67, "HISS": 0.75, "r²SCAN": 0.42}, {"member": "(-2/-3)", "note": "-3 is never the stable charge. Its own record has further notes. HSE06's, DD-r²SCAN's, HISS's and r²SCAN's rest on an extended curve.", "HSE06": 3.18, "DD-r²SCAN": 3.33, "HISS": 3.89}]}, {"quantity": "the classical barrier to capturing an electron, in eV, where the level is in the gap and the curves give one under 2.5", "methods_and_checks": ["DFT, in supercells of 120 to 224 sites, with the screened hybrid HSE06, r²SCAN with 1/ε∞ of exact exchange (DD-r²SCAN), the middle-range hybrid HISS and plain r²SCAN. Each has its own band edges and its own curves, along the line between the two charges' minima. A small v is a vacancy. These missed their lab check: half of 16 in HSE06 were 0.12 to 2.3 eV where the measured activation energy is under 0.09, so a high one doesn't show that the real capture is slow."], "members": [{"member": "(+1/0)", "note": "Its own record has further notes. HSE06's is 0.8 to 1.6, by whether the extension is straight or follows the carrier's eigenvalue, whose 0.8 is usually the nearer. HISS's rests on an extended curve. In HSE06 and HISS v_Ga–F_i(0) changes its electronic state on the way to the conduction band, probably as its remaining hole hops to the carrier's atom."}, {"member": "(0/-1)", "note": "Its own record has further notes. HSE06's is 0.4 to 0.9, by where the extension begins. DD-r²SCAN's, HISS's and r²SCAN's rest on an extended curve. In HSE06 the range of the electron's barrier includes an extension from a point at which two orbitals seem to mix, which tends to be too high."}, {"member": "(-1/-2)", "note": "Its own record has further notes.", "r²SCAN": 0.06}, {"member": "(-2/-3)", "note": "-3 is never the stable charge. Its own record has further notes."}]}, {"quantity": "the classical barrier to capturing a hole, in eV, where the level is in the gap and the curves give one under 2.5", "methods_and_checks": ["DFT, in supercells of 120 to 224 sites, with the screened hybrid HSE06, r²SCAN with 1/ε∞ of exact exchange (DD-r²SCAN), the middle-range hybrid HISS and plain r²SCAN. Each has its own band edges and its own curves, along the line between the two charges' minima. A small v is a vacancy. These missed their lab check: half of 16 in HSE06 were 0.12 to 2.3 eV where the measured activation energy is under 0.09, so a high one doesn't show that the real capture is slow."], "members": [{"member": "(+1/0)", "note": "Its own record has further notes.", "HSE06": 0.09, "r²SCAN": 0.02}, {"member": "(0/-1)", "note": "Its own record has further notes. HSE06's is not found, as the level stops moving. HISS's and r²SCAN's rest on an extended curve. In HSE06 the carrier moves to other atoms on the way to the valence band, and the curves follow it."}, {"member": "(-1/-2)", "note": "Its own record has further notes. HSE06's is 0.8 to 1.6, by where the extension begins. DD-r²SCAN's, HISS's and r²SCAN's rest on an extended curve. In HSE06 the range of the hole's barrier includes an extension from a point at which two orbitals seem to mix, which tends to be too high."}, {"member": "(-2/-3)", "note": "-3 is never the stable charge. Its own record has further notes. HSE06's is not found, as the level stops moving.", "HISS": 0.04}]}]}